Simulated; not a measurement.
{"formula": "BaSrCuO3", "space_group": "C2/m", "property": "lattice thermal conductivity", "of": {"temperature_K": 300}, "method": {"name": "the phonons' Boltzmann equation with three-phonon, four-phonon and isotope scattering but none by spins, and wave-like tunnelling between branches, on forces from r²SCAN", "program": "The DFT code, phono3py 4.13 and FourPhonon 1.3, with our own scripts for the force constants", "known_error": "In our test of r²SCAN near 300 K on 44 crystals that are bonded in three dimensions, it lay typically 13% above single crystals' measured values and 50% above polycrystals', and one in ten was off by a factor of 2. None of those was a metal or a magnet, or held hydrogen."}, "notes": ["Ba and Sr are ordered here on sites with like surroundings, over which a real sample may mix them at random. The conductivity is the ordered model's. Scattering by disorder is left out, so the disordered alloy's may be several times lower, above all where it mixes unlike masses.", "The conductivity is a mean over directions, for the perfect lattice as it is at 0 K, whether or not that survives to this temperature.", "The force constants were fitted to the forces in 58 randomly displaced supercells, with Born charges found by perturbation theory with PBEsol+U, on the crystal as relaxed in that, with a U of 7 eV on Cu.", "The strongest bonds set the cubic forces' share, which says little of a loosely held atom.", "The carriers' medians are weighted by the heat that each mode carries, and that of the free path needn't be the product of the other two. These medians follow whichever modes still carry the heat, so more scattering can raise them.", "Branches are counted from the lowest at each wavevector.", "The phonons' mesh has 910 wavevectors, and a listed mode's share of the heat is that of all its equivalent wavevectors together. The modes nearest Γ also stand for the longer waves that the mesh misses, so their shares, and those of the lowest frequencies, depend on the mesh.", "Tunnelling between branches is in the conductivity, and is left out of the shares of the heat and of the medians.", "The heat capacity and the diffusivity too are the vibrations' alone.", "Wavevectors q are in the reciprocal axes of the conventional cell.", "The remaining notes are on the crystal's structure and ground state.", "r²SCAN can choose the wrong magnetic order, or give one to a crystal that really has none."], "caution": "The crystal's structure or ground state is in some doubt; see the notes after the results.", "structure": {"cell": {"a": 13.33, "b": 4, "c": 7.347, "beta": 105.8}, "sites": [["Ba", "4i", 0.1452, 0, 0.0751], ["Sr", "4i", 0.1469, 0, 0.5707], ["Cu", "4i", 0.4992, 0, 0.7312], ["O", "4i", 0.0003, 0, 0.2686], ["O", "4i", 0.3474, 0, 0.6608], ["O", "4i", 0.3502, 0, 0.1903]], "relaxed_in": "r²SCAN", "starting_structure": "a calculated one from the Alexandria database"}, "values": {"conductivity_W_per_m_K": 5.5, "conductivity_by_axis_W_per_m_K": {"a": 5.6, "b": 6.4, "c": 4.4}, "isotopically_pure_conductivity_W_per_m_K": 5.5, "conductivity_in_100_nm_grains_W_per_m_K": 3.5, "conductivity_by_axis_within_one_100_nm_grain_W_per_m_K": {"a": 3.2, "b": 4.5, "c": 3.0}, "frequency_below_which_heat_is_carried_in_100_nm_grains_cm-1": {"50%": 76, "90%": 266}, "percent_of_heat_by_the_lowest_three_branches_in_100_nm_grains": 59, "lattice_thermal_diffusivity_mm2_per_s": 2.4, "isochoric_heat_capacity_MJ_per_m3_K": 2.31, "heat_carriers": {"median_free_path_nm": 38, "median_speed_km_per_s": 2.8, "median_lifetime_ps": 13, "percent_of_heat_capacity_that_carries_half_the_heat": 0.74}, "frequency_below_which_heat_is_carried_cm-1": {"50%": 54, "90%": 199}, "percent_of_heat_by_frequency_cm-1": {"0 to 50": 47, "50 to 100": 31, "100 to 150": 9, "150 to 200": 3, "200 to 250": 3, "250 to 300": 2, "over 300": 5}, "percent_of_heat_by_branch": {"1": 19, "2": 33, "3": 21, "4": 3, "5": 2, "6": 3, "7 to 36": 19}, "modes_that_carry_the_most_heat": [{"branch": 2, "at": "q = (1/5, 0, 0)", "equivalent_wavevectors": 2, "frequency_cm-1": 17, "speed_km_per_s": 3.2, "lifetime_ps": 490, "percent_of_heat": 6.7}, {"branch": 2, "at": "q = (0, 1/13, 0)", "equivalent_wavevectors": 2, "frequency_cm-1": 20, "speed_km_per_s": 3.2, "lifetime_ps": 230, "percent_of_heat": 4.3}, {"branch": 3, "at": "q = (1/5, 1/13, 0)", "equivalent_wavevectors": 4, "frequency_cm-1": 45, "speed_km_per_s": 5.3, "lifetime_ps": 30, "percent_of_heat": 2.5}, {"branch": 3, "at": "q = (0, 0, 1/7)", "equivalent_wavevectors": 2, "frequency_cm-1": 33, "speed_km_per_s": 4.9, "lifetime_ps": 51, "percent_of_heat": 2.2}, {"branch": 3, "at": "q = (1/5, 0, −1/7)", "equivalent_wavevectors": 2, "frequency_cm-1": 36, "speed_km_per_s": 4.8, "lifetime_ps": 44, "percent_of_heat": 1.8}, {"branch": 3, "at": "q = (1/5, 0, 0)", "equivalent_wavevectors": 2, "frequency_cm-1": 29, "speed_km_per_s": 5.5, "lifetime_ps": 42, "percent_of_heat": 1.7}, {"branch": 2, "at": "q = (0, 1/13, 1/7)", "equivalent_wavevectors": 4, "frequency_cm-1": 28, "speed_km_per_s": 2.9, "lifetime_ps": 63, "percent_of_heat": 1.6}, {"branch": 1, "at": "q = (1/5, 0, 0)", "equivalent_wavevectors": 2, "frequency_cm-1": 12, "speed_km_per_s": 2.4, "lifetime_ps": 190, "percent_of_heat": 1.4}], "heat_capacity_weighted_anharmonic_linewidth_percent_of_frequency": 2.7, "cubic_forces_at_classical_thermal_displacements_percent_of_harmonic": 18, "four_phonon_percent_of_heat_carrying_phonons_scattering": 4, "tunnelling_percent_of_conductivity": 6}, "ground_state": {"method": "r²SCAN", "program": "dft", "energy_above_hull_meV_per_atom": 7, "magnetic_order": "antiferromagnetic"}, "notes_on_the_results": {"notes": ["The forces are those of the antiferromagnetic state that was calculated, at 0 K. Its spins then have less symmetry than the crystal, so the fit averages the force constants over their domains, and misses the harmonic forces by 1.3%. Heat that the spins carry is left out, and so is their scattering of phonons. That scattering would lower the lattice's part, above all where the spins are disordered. In our test at 300 K, MnF₂, MnO and MnTe, and NiO and Fe₂O₃ with a U, came out at 0.7 to 1.4 times their measured conductivities, but Cr₂O₃ at 3.4 times.", "The conductivity would be 4% higher without four-phonon scattering, and 1% lower in the relaxation-time approximation.", "Our own correction for the longest sound waves, which phono3py's mesh samples poorly, gives 12% of the conductivity.", "The grains' walls are taken to scatter every phonon. The conductivity in grains includes 0.31 W/(m K) of tunnelling, which was calculated again with the walls' scattering added to the modes' widths. The values by axis within one grain include tunnelling.", "Tunnelling isn't calculated again for the mean values without four-phonon scattering and with one isotope of each element, but is held at 0.31 W/(m K).", "By the fitted force constants, the lowest optical mode at Γ is 84 cm⁻¹, moving the atoms mostly along b, with 96% of its kinetic energy on Ba; and the lowest mode of the waves that double the cell, at the zone-boundary point q = (1, 0, 0), is 57 cm⁻¹, moving the atoms mostly along c, with 40% of its kinetic energy on Ba, 24% on Cu, 22% on Sr and 15% on O. A mode can be low because its atoms are heavy, so these shares needn't show which atom is held most loosely.", "A separate calculation of its harmonic spectrum, by frozen waves, found no imaginary mode at its own wavevectors.", "The remaining notes are on the crystal's structure and ground state.", "Without a U, the gap in r²SCAN of a compound with moments on an open d shell can be several times too narrow."]}, "run_times": {"this_property": ["Drawing of randomly displaced supercells: 3 s on 4 vCPUs (AMD EPYC).", "r²SCAN single point, 62 runs (spin-polarised): from 19 s (72 atoms, 4 k-points) to 5.3 min (120 atoms, 12 k-points) on 16 vCPUs, summing to 2.4 h.", "PBEsol+U single point, 3 runs (24 atoms, spin-polarised): from 11 s (36 k-points) to 23 s (120 k-points) on 16 vCPUs, summing to 48 s.", "PBEsol+U single point, 2 runs (24 atoms, 18 k-points, spin-polarised, light settings): 15 to 16 s each on 4 vCPUs (AMD EPYC).", "PBEsol+U search for the lowest filling of the orbitals, 2 runs (24 atoms, 12 k-points, spin-polarised, light settings): 19 to 35 s each on 4 vCPUs (AMD EPYC).", "PBEsol+U relaxation (24 atoms, 36 k-points, spin-polarised, 5 steps): 29 s on 16 vCPUs (AMD EPYC).", "PBEsol+U single point with band energies, 2 runs (24 atoms, 120 k-points, spin-polarised): 35 s (bands at 69 k-points) and 59 s (bands at 78 k-points) on 16 vCPUs (AMD EPYC).", "PBEsol+U DFPT permittivity and Born charges with their ground state (24 atoms, 72 k-points, further k-points of its own for the field's response, spin-polarised): 2.9 min on 16 vCPUs (AMD EPYC).", "phono3py and FourPhonon, phonon Boltzmann transport with three-phonon scattering and randomly sampled four-phonon processes, after a fit of force constants to given forces (12 atoms, 910 three-phonon q-points): 8.0 min on 16 vCPUs (AMD EPYC).", "Together these used 42 vCPU-hours."]}}